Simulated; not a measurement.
{"formula": "RuGa3", "space_group": "P4_2/mnm", "property": "dielectric response", "method": {"name": "r²SCAN perturbation theory, at 0 K", "program": "dft", "known_error": "In our tests against measurements, in r²SCAN, electronic permittivities over 5, in transition metals' compounds, were typically 16% too high (12 crystals), and static ones from 20 to 40 were 16% off (20, mostly measured at room temperature)."}, "notes": ["In our tests on crystals that have gaps under 1.5 eV and no Pb or Bi, the electronic permittivity was up to 40% off.", "The indices and the reflectance, at normal incidence, hold well below the gap and above the vibrations, and the polarisability is by Clausius and Mossotti's relation. A single permittivity is a mean over directions, and the single index and the reflectance follow from the mean electronic permittivity. The principal indices are listed lowest first, and the birefringence is their spread.", "Tensors have x along a and y in the plane of a and b, and a Born tensor is that of the atom at its site's listed position, with a row for each direction of the field. An element's sites are numbered in the structure's order.", "The listed frequencies are harmonic, at Γ and transverse, with each degenerate set given once. Stability away from Γ wasn't calculated.", "The remaining notes are on the crystal's structure and ground state.", "In an intermetallic compound, boride, carbide or silicide of a transition metal, the gap in r²SCAN can be too wide as well as too narrow."], "caution": "Some of these results are doubtful; see the notes after them.", "values": {"static_permittivity": 34.2, "electronic_permittivity": 17.8, "ionic_permittivity": 16.4, "refractive_index": 4.22, "principal_refractive_indices": [4.137, 4.265, 4.265], "birefringence": 0.128, "reflectance_below_the_gap": 0.381, "electronic_polarisability_Å3_per_formula_unit": 14.2, "static_permittivity_tensor": [[31.3, 0, 0], [0, 31.3, 0], [0, 0, 40.2]], "electronic_permittivity_tensor": [[18.2, 0, 0], [0, 18.2, 0], [0, 0, 17.1]], "born_charges_e": [{"site": "Ru", "mean": -7.41, "tensor": [[-7.51, -1.39, 0], [-1.39, -7.51, 0], [0, 0, -7.21]]}, {"site": "Ga1", "mean": 2.81, "tensor": [[2.13, -0.76, 0], [-0.55, 3.57, 0], [0, 0, 2.72]]}, {"site": "Ga2", "mean": 2.3, "tensor": [[2.33, 0.02, 0.83], [0.02, 2.33, 0.83], [0.73, 0.73, 2.25]]}], "infrared_active_frequencies_cm-1": [80, 83, 105, 147, 151, 157, 196, 233, 285, 285, 315], "permittivity_that_each_adds": [0.69, 5.22, 0.13, 1.62, 0.85, 0.19, 3.18, 0.86, 0.35, 1.61, 1.71], "other_optical_frequencies_cm-1": [68, 68, 85, 102, 108, 118, 127, 133, 136, 141, 152, 159, 159, 181, 217, 233, 234, 236, 247, 259, 283, 298], "highest_polar_longitudinal_frequency_cm-1": 345}, "structure": {"cell": {"a": 6.461, "c": 6.727}, "sites": [["Ru", "4f", 0.1598, 0.1598, 0], ["Ga", "4c", 0, 0.5, 0], ["Ga", "8j", 0.3455, 0.3455, 0.2655]], "relaxed_in": "r²SCAN", "starting_structure": "a measured one from the Crystallography Open Database"}, "ground_state": {"method": "r²SCAN", "program": "dft", "energy_above_hull_meV_per_atom": 0, "magnetic_order": "none"}, "notes_on_the_results": {"notes": ["The k-mesh may be coarse for the vibrations. It wasn't refined further, since a small error in their forces would change the static permittivity by under 4%.", "The least direct gap is only 0.92 eV in r²SCAN, whose gaps are usually too narrow, so the electronic permittivity and the figures that follow from it may be too large. In our tests r²SCAN's ε∞ was 7% above measurement in GaAs, but 29% in Cu₂O, whose band edge has d states.", "Of the 16.4 that the ions add to the mean permittivity, 5.22 comes from the vibration at 83 cm⁻¹ (kinetic energy 89% Ga and 11% Ru), 3.18 from that at 196 cm⁻¹ (54% Ru and 46% Ga) and 1.71 from that at 315 cm⁻¹ (57% Ga and 43% Ru). The lowest vibration that adds 0.1 or more is at 80 cm⁻¹ (99% Ga), and adds 0.69. The polar vibrations' mean frequency, weighted by what each adds and taken over inverse squares, is 120 cm⁻¹.", "The lowest optical vibration's kinetic energy is 100% Ga, and the highest one's 57% Ga and 43% Ru.", "The structure's symmetry forbids piezoelectricity."]}, "run_times": {"this_property": ["r²SCAN DFPT Γ-point phonons, permittivity and Born charges with their ground state (16 atoms, 5×5×5 k-mesh, further k-points of its own for the field's response): 2.9 min on 16 vCPUs (AMD EPYC)."]}}